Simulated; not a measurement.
{"formula": "Pt3AgGa2", "space_group": "P4/mmm", "property": "optical response and colour of a metal", "method": {"name": "r²SCAN", "program": "dft", "known_error": "In our tests on 21 metals, its reflectance near 633 nm missed the measured one by 4 percentage points in the median, but by 19 to 28 in copper, TiN and AuAl₂, and in an earlier test by 38 in VN."}, "notes": ["The spectrum is that of independent particles, without local fields or spin–orbit coupling. The free electrons' damping isn't calculated, but taken as 0.1 eV. The transitions between bands are smeared by 0.1 eV, and their lifetimes, which would smooth peaks and dips, are left out.", "A reflectance is a flat surface's at normal incidence, and the colour is that of its mirror reflection in daylight. They and ε are means over polarisations. The film is free-standing and has that mean ε, and the sunlight is AM1.5G. The sphere is far smaller than the wavelength, and a value for a range is a mean over photon energy.", "The lowest plasmon is taken as the first energy at which ε₁ rises through zero with an ε₂ under 2, or under 5 if that zero is sharp."], "structure": {"cell": {"a": 2.874, "c": 11.048}, "sites": [["Pt", "1a", 0, 0, 0], ["Pt", "2g", 0, 0, 0.3099], ["Ag", "1d", 0.5, 0.5, 0.5], ["Ga", "2h", 0.5, 0.5, 0.1655]], "relaxed_in": "r²SCAN", "starting_structure": "a calculated one from the Alexandria database"}, "values": {"unscreened_plasma_energy_of_free_electrons_eV": 6.64, "least_unscreened_plasma_energy_over_polarisations_eV": 6.11, "polarisation_of_plasmon_and_onset": "along c", "lowest_plasmon_eV": null, "interband_onset_eV": null, "reflectance_percent": {"450 nm": 51, "550 nm": 52, "633 nm": 55, "650 nm": 56}, "permittivity_at_633_nm": {"ε1": -3.0, "ε2": 14}, "interband_ε2": {"0.5 eV": 22, "0.75 eV": 21, "1 eV": 23, "1.25 eV": 21, "1.5 eV": 17, "2 eV": 13, "3 eV": 13, "5 eV": 5.9}, "plasmonic_quality_−ε1/ε2_at_633_nm": 0.21, "colour_CIELAB": {"L*": 78, "a*": 1, "b*": 2, "C*": 2}, "sunlight_absorbed_by_an_opaque_piece_percent": 37, "daylight_through_a_10_nm_film_percent": 30, "width_of_hyperbolic_range_eV": 0.0, "absorption_of_a_small_sphere_in_water_um2_per_um3": {"400 to 700 nm": 18, "700 to 1350 nm": 5.8}, "mean_interband_ε2_from_800_to_2500_nm": 21}, "ground_state": {"method": "r²SCAN", "program": "dft", "energy_above_hull_meV_per_atom": 73, "magnetic_order": "none"}, "notes_on_the_results": {"notes": ["The free electrons' plasma energy is 6.64 eV (6.1 across c and 7.6 along c). The plasmon is given for light polarised along c, where the crystal conducts best. That polarisation's ε₁ first rises through zero at 2.76 eV, but with an ε₂ of 10 that is too damped to count as a plasmon. That polarisation has no plasmon up to 24 eV.", "Up to 8 eV, the mean ε₂ of the transitions between bands has local peaks of 17 at 2.5 eV and 8.7 at 6.9 eV. For light polarised along c, the ε₂ of the transitions between bands is already over 1 at 0.3 eV, the lowest energy that is looked at, so no onset is given.", "At 633 nm, by axis, ε is 2.0 + 15i across c and −13 + 11i along c. Depending on the polarisation, it reflects 47% across c and 72% along c, a contrast of 25 points.", "The absorption of a small sphere of it in water has no strong, clear peak between 0.5 and 5 eV, but rises to 63 μm² per μm³ by 5 eV. The sphere's plasmon needs ε₁ near −3.5 and a small ε₂.", "From 1.81 eV to 2.49 eV, ε₁ is negative for one polarisation and positive for another, and that is the widest of several such stretches. But to count as hyperbolic it has to be larger in size than ε₂ in both, and no such range is 0.05 eV wide. Within that stretch it comes nearest at 2.28 eV, where ε is 4.5 + 18i across c and −6.7 + 8.9i along c."]}, "run_times": {"this_property": ["r²SCAN single point with independent-particle optics (6 atoms, 676 k-points, 338-point k-mesh for the optics, 96 bands, k·p interpolation between the k-points): 90 s on 4 vCPUs (Intel Xeon)."]}}